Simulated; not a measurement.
{"formula": "Rb2NaPaTe4", "space_group": "P2/m", "property": "phonon spectrum", "method": {"name": "harmonic phonons by finite displacements in r²SCAN+rVV10", "program": "The DFT code for the forces and phonopy 4.13 for the interpolation, with our own scripts for the force constants and sums", "known_error": "In our tests of r²SCAN on insulators without moments, the highest optical frequency at Γ, without any longitudinal shift, was typically 1.3% from the measured one (91 crystals) and the entropy at 298 K 1.2% (62), with nine in ten within about 6 and 4%, but one soft polar mode was 30% too low."}, "notes": ["The force constants are from frozen waves at 8 distinct wavevectors, on a superlattice that is at least 9 Å across.", "The LO–TO splitting is from Born charges and ε∞ found by perturbation theory with r²SCAN.", "The optical frequencies at Γ are without the shift of the longitudinal modes.", "On a superlattice under 10 Å across the displacements may be off by 5% or more, since it has few of the long waves on which they rest.", "The sums over the modes are given whether or not the crystal survives to each temperature, and leave out anharmonicity and thermal expansion.", "An instability between the calculated wavevectors could be missed, as could a weak one to a uniform strain.", "The Debye temperature is that of a Debye spectrum with the same mean frequency, and can lie far from the usual one, which rests on the sound waves.", "The dispersion's lines are in the reciprocal axes of the conventional cell, and run from Γ up to the wave that doubles the primitive cell. A point with * is interpolated, which is least sure for the lowest branches, and can make a real mode imaginary. At ζ = 0 the longitudinal modes have their shift for that direction. On a superlattice under 10 Å across, a low mode with * can be off by half or more, as one was in our test of HfVGe.", "Wavevectors q are in the reciprocal axes of the conventional cell.", "The vibrations are calculated without spin–orbit coupling, which can shift them with such heavy atoms.", "The remaining notes are on the crystal's structure and ground state.", "Few compounds of Pa have been made, so a missing competing phase is likelier than usual.", "Without spin–orbit coupling, a narrow gap in r²SCAN+rVV10 of a compound of Sb, Te, Hg or Tl can be too wide as well as too narrow.", "With spin–orbit coupling a gap in r²SCAN+rVV10 is usually too narrow, so it needn't be nearer the real one than the gap without."], "structure": {"cell": {"a": 7.904, "b": 4.607, "c": 8.699, "beta": 107.23}, "sites": [["Rb", "1a", 0, 0, 0], ["Rb", "1e", 0.5, 0.5, 0], ["Na", "1f", 0, 0.5, 0.5], ["Pa", "1g", 0.5, 0, 0.5], ["Te", "2m", 0.2601, 0, 0.7005], ["Te", "2n", 0.2829, 0.5, 0.302]], "relaxed_in": "r²SCAN+rVV10", "starting_structure": "a calculated one from the Alexandria database"}, "values": {"has_imaginary_modes": false, "highest_frequency_cm-1": 189, "optical_frequencies_at_gamma_cm-1": [44, 46, 58, 60, 64, 67, 70, 79, 84, 88, 98, 99, 107, 110, 112, 126, 132, 136, 139, 158, 173], "highest_longitudinal_frequency_at_gamma_cm-1": 189, "frequencies_at_zone_boundary_cm-1": {"q = (1/2, 0, 1/2)": [24, 25, 28, 37, 38, 55, 59, 62, 73, 74, 82, 84, 88, 90, 99, 111, 112, 113, 132, 135, 140, 143, 164, 176], "q = (1/2, 0, 0)": [28, 29, 41, 53, 53, 54, 56, 57, 59, 69, 72, 74, 90, 100, 101, 109, 111, 113, 132, 135, 142, 143, 169, 174], "q = (0, 0, 1/2)": [28, 29, 38, 46, 48, 53, 59, 61, 66, 66, 74, 78, 90, 95, 101, 108, 112, 122, 125, 132, 138, 144, 160, 181], "q = (1/2, 1/2, 1/2)": [32, 40, 40, 48, 59, 64, 64, 67, 70, 72, 80, 88, 93, 99, 100, 106, 109, 112, 129, 132, 138, 140, 160, 172], "q = (0, 1/2, 0)": [37, 42, 48, 48, 56, 61, 64, 70, 74, 74, 80, 86, 90, 96, 99, 110, 111, 111, 129, 137, 143, 144, 155, 159], "q = (0, 1/2, 1/2)": [39, 53, 53, 53, 57, 57, 64, 66, 71, 71, 74, 78, 97, 99, 101, 108, 110, 112, 128, 138, 142, 142, 155, 161], "q = (1/2, 1/2, 0)": [41, 46, 47, 56, 58, 61, 67, 68, 69, 70, 70, 81, 91, 100, 102, 108, 110, 115, 128, 132, 138, 139, 159, 171]}, "dispersion_cm-1": {"(ζ, 0, 0)": {"ζ = 0": [0, 0, 0, 44, 46, 59, 60, 65, 67, 70, 81, 84, 88, 98, 99, 107, 110, 112, 128, 132, 139, 151, 167, 180], "ζ = 1/8*": [9, 10, 13, 45, 47, 59, 59, 63, 67, 69, 80, 85, 86, 99, 99, 107, 111, 112, 129, 132, 139, 151, 168, 179], "ζ = 1/4*": [18, 18, 26, 49, 49, 57, 59, 61, 65, 68, 77, 82, 88, 99, 100, 108, 112, 112, 131, 132, 139, 149, 168, 177], "ζ = 3/8*": [25, 26, 36, 51, 53, 54, 55, 60, 60, 68, 74, 76, 89, 99, 101, 109, 111, 113, 132, 133, 140, 146, 169, 175], "ζ = 1/2": [28, 29, 41, 53, 53, 54, 56, 57, 59, 69, 72, 74, 90, 100, 101, 109, 111, 113, 132, 135, 142, 143, 169, 174]}, "(0, ζ, 0)": {"ζ = 0": [0, 0, 0, 44, 46, 58, 60, 64, 67, 70, 79, 85, 88, 98, 99, 107, 110, 126, 128, 136, 139, 158, 163, 173], "ζ = 1/8*": [14, 17, 28, 46, 53, 58, 60, 61, 65, 71, 78, 82, 92, 97, 100, 106, 111, 126, 128, 134, 139, 157, 162, 171], "ζ = 1/4*": [26, 34, 49, 50, 56, 58, 59, 62, 69, 73, 73, 81, 94, 97, 101, 107, 111, 123, 128, 129, 140, 155, 159, 167], "ζ = 3/8*": [34, 45, 46, 50, 56, 62, 65, 68, 68, 69, 80, 86, 90, 98, 100, 109, 111, 115, 129, 131, 142, 152, 155, 162], "ζ = 1/2": [37, 42, 48, 48, 56, 61, 64, 70, 74, 74, 80, 86, 90, 96, 99, 110, 111, 111, 129, 137, 143, 144, 155, 159]}, "(0, 0, ζ)": {"ζ = 0": [0, 0, 0, 44, 46, 59, 60, 64, 67, 70, 84, 84, 88, 98, 99, 107, 112, 121, 127, 132, 138, 139, 160, 182], "ζ = 1/8*": [9, 9, 14, 44, 47, 59, 59, 61, 69, 70, 82, 85, 87, 98, 99, 107, 112, 121, 126, 132, 138, 140, 160, 182], "ζ = 1/4*": [17, 18, 28, 44, 48, 56, 58, 60, 66, 73, 78, 83, 87, 97, 100, 107, 112, 121, 126, 132, 138, 142, 160, 181], "ζ = 3/8*": [24, 26, 39, 42, 48, 53, 59, 61, 63, 72, 75, 79, 89, 96, 100, 107, 112, 121, 126, 132, 138, 143, 160, 181], "ζ = 1/2": [28, 29, 38, 46, 48, 53, 59, 61, 66, 66, 74, 78, 90, 95, 101, 108, 112, 122, 125, 132, 138, 144, 160, 181]}}, "density_of_states": {"bin_width_cm-1": 10, "percent_of_modes": [0, 1, 2, 5, 7, 10, 12, 8, 5, 8, 7, 6, 6, 8, 5, 2, 4, 3, 0]}, "mean_frequency_cm-1": 91, "mean_frequency_by_element_cm-1": {"Rb": 73, "Na": 133, "Pa": 100, "Te": 88}, "debye_temperature_of_the_mean_frequency_K": 175, "widest_gap_cm-1": 0, "zero_point_energy_meV_per_atom": 17.0, "vibrational_free_energy_meV_per_atom": {"50 K": 15, "100 K": 6, "200 K": -26, "298 K": -71, "600 K": -252, "1000 K": -552}, "vibrational_entropy_J_per_K_mol_atoms": {"50 K": 10.1, "100 K": 22.8, "200 K": 38.6, "298 K": 48.3, "600 K": 65.6, "1000 K": 78.3}, "isochoric_heat_capacity_J_per_K_mol_atoms": {"50 K": 14.7, "100 K": 21.3, "200 K": 23.9, "298 K": 24.5, "600 K": 24.8, "1000 K": 24.9}, "isochoric_specific_heat_at_298_K_J_per_g_K": 0.209, "mean_on_site_force_constant_N_per_m": {"Rb": 30, "Na": 25, "Pa": 172, "Te": 68}, "rms_displacement_along_one_axis_at_298_K_Å": {"Rb": 0.157, "Na": 0.168, "Pa": 0.103, "Te": 0.126}, "rms_displacement_along_one_axis_at_0_K_Å": {"Rb": 0.056, "Na": 0.078, "Pa": 0.033, "Te": 0.043}, "rms_displacement_by_axis_at_298_K_Å": {"Rb": {"a": 0.168, "b": 0.157, "c": 0.146}, "Na": {"a": 0.153, "b": 0.173, "c": 0.172}, "Pa": {"a": 0.109, "b": 0.093, "c": 0.103}, "Te": {"a": 0.127, "b": 0.125, "c": 0.122}}}, "ground_state": {"method": "r²SCAN+rVV10", "program": "dft", "energy_above_hull_meV_per_atom": 6, "magnetic_order": "none"}, "notes_on_the_results": {"notes": ["The zone's boundary is listed only where a wave doubles the cell. The softest mode there has 46% of its kinetic energy on Te, 37% on Pa and 17% on Rb, and moves the atoms mostly along b. Rb moves furthest.", "The spectrum has no gap wider than 6 cm⁻¹."]}, "run_times": {"this_property": ["r²SCAN+rVV10 single point, 78 runs: from 17 s (8 atoms, 256 k-points) to 2.8 min (16 atoms, 128 k-points) on 16 vCPUs, summing to 79 min.", "r²SCAN DFPT permittivity and Born charges with their ground state (8 atoms, 80 k-points, 96-point k-mesh for the field's response in a reduced basis, 384-point k-mesh for the sum of the electric susceptibility): 4.5 min on 16 vCPUs (Intel Xeon).", "phonopy, phonon spectrum and thermal properties from given force constants (8 atoms): 2 s on 4 vCPUs (AMD EPYC).", "phonopy, phonon density of states from given force constants (8 atoms): 2 s on 4 vCPUs (AMD EPYC).", "phonopy, phonon dispersion from given force constants (8 atoms): 2 s on 4 vCPUs (AMD EPYC).", "Together these used 22 vCPU-hours."]}}